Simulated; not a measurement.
{"formula": "Mg6ZrO8", "space_group": "Fm-3m", "property": "point defect", "of": {"defect": "Mg on Zr's site"}, "method": {"name": "r²SCAN supercell at one k-point, searched from several starting structures in PBEsol, corrected for its size, and set against HSE06's band edges", "program": "VASP 6.6.1, with our DFT code for the band edges and the permittivity, and pydefect 0.10.1 for the correction", "known_error": "This sort of defect wasn't checked systematically, but donors' levels deeper than 0.1 eV were 0.4 eV from measured ones on average, and anion vacancies' 0.6 eV, and localised holes were up to 0.8 eV too deep; formation energies were 0.5 eV off for Schottky and Frenkel pairs, nearly all in halides, and a like calculation of neutral oxygen vacancies was 0.8 eV off."}, "notes": ["The remaining notes are on the crystal's structure and ground state.", "The gap in r²SCAN is typically 20 to 30% too narrow, by our tests."], "caution": "Some of these results are doubtful; see the notes after them.", "values": {"host_band_gap_eV": 6.21, "stable_charges": [0, -1, -2], "further_charges_may_be_stable": true, "transition_levels": [{"charges": "0/-1", "above_valence_band_eV": null, "below_conduction_band_eV": null}, {"charges": "-1/-2", "above_valence_band_eV": 2.32, "below_conduction_band_eV": 3.89, "kind": "hole localised at the defect"}], "formation_energy_with_fermi_level_at_valence_band_top_eV": {"0": null, "-1": 3.0, "-2": 5.32}, "formation_energy_with_fermi_level_in_mid_gap_eV": -0.89, "growth_for_these_energies": {"favours_the_defect": "most", "chemical_potentials_from_elements_at_0_K_eV": {"Mg": -4.85, "Zr": -9.03}, "in_equilibrium_with": ["the phases into which the crystal would decompose, in its place", "O₂ gas at 1000 K and 1 bar", "solid MgO from the Materials Project", "solid ZrO₂ from the Materials Project"]}, "opposite_growth": {"chemical_potentials_from_elements_at_0_K_eV": {"Mg": -0.53, "Zr": -0.4}, "in_equilibrium_with": ["the phases into which the crystal would decompose, in its place", "solid MgO from the Materials Project", "solid ZrO (structure by analogy)"], "adds_to_formation_energy_eV": 4.32}, "unpaired_electrons": {"-1": 1, "-2": 0}, "capture_of_a_carrier": {"charge_before": -1, "captures": "electron", "zero_phonon_line_eV": 3.89, "relaxation_energy_eV": 1.29, "mean_phonon_energy_meV": 64, "huang_rhys_factor": 20.2, "classical_barrier_to_nonradiative_capture_eV": 1.31, "emission_peak_if_radiative_eV": 2.6, "emission_width_at_300_K_eV": 0.74}}, "structure": {"cell": {"a": 8.577}, "sites": [["Mg", "24d", 0, 0.25, 0.25], ["Zr", "4a", 0, 0, 0], ["O", "8c", 0.25, 0.25, 0.25], ["O", "24e", 0.2404, 0, 0]], "relaxed_in": "r²SCAN", "starting_structure": "a guess, made by putting other elements into a structure that a learned potential had relaxed, and scaling its cell"}, "ground_state": {"method": "r²SCAN", "program": "our DFT code", "energy_above_hull_meV_per_atom": 139, "magnetic_order": "none"}, "notes_on_the_results": {"notes": ["The perfect crystal gains by a distortion that a defect or a carrier set off in another calculation, so it is probably unstable at 0 K, and these numbers are for the undistorted form.", "Charges from +2 to −2 were calculated, in a supercell of 90 atoms whose images lie 10.5 Å apart. There, at one mean-value k-point, away from Γ, VASP relaxed 18 defect structures with PBEsol, and then, with r²SCAN, the best at each charge that the defect held. A relaxation stops, often at its first step in the second functional, once it is predicted to gain under 4 meV more in the first or 8 meV in the second, and that gain is counted. One that runs out of steps may have up to 50 meV left. The size correction (after Kumagai and Oba) uses a static permittivity of 12.2.", "Aligned by the mean electrostatic potential, HSE06's valence-band top lies 0.87 eV below r²SCAN's, and its conduction-band bottom 0.06 eV above r²SCAN's, whose gap is 5.28 eV with the supercell's settings. Unless it is said below, a deep level stays put while those edges move, so its depth changes by that edge's shift.", "The level (0/−1) isn't given: a further hole may well be held like the one before it, but this method can't show how deeply. At the level (−1/−2) the hole is localised on a single O (one with 5 Mg neighbours). Its energy is taken from the orbital that it empties, in the distorted cell with that orbital filled, since r²SCAN would spread it out, and moves with the valence-band top from r²SCAN to HSE06. It isn't known whether the defect can turn positive.", "At a charge of −2, it has 6 O at 2.04 Å, where Zr had 6 O at 2.06 Å. At a charge of −1 the defect has the localised hole. 79% of its orbital is on one O. The O's 5 bonds to Mg, of 2.05 to 2.07 Å, lengthen by between 0.12 and 0.17 Å.", "At a charge of 0 it or the atoms near it can rearrange, but the best such structure that was found misses being stable by 0.28 eV where it comes nearest: it has 6 O at 1.93 to 2.04 Å, where Zr had 6 O at 2.06 Å.", "These energies put the crystal 139 meV per atom above its competing phases of other formulas, so it is taken as level with them, which narrows the chemical potentials' range or fixes them.", "At a charge of −1 the defect can capture an electron from the conduction-band bottom, which frees 3.89 eV. The atoms then move, by 1.5 amu^½ Å in mass-weighted distance, and give 1.29 eV to phonons, so the emission peaks at 2.60 eV. Of that relaxation, 0.43 eV is the correction for the cell's size, mostly for the ions' polarisation beyond it. The motion and its forces are only those within the cell. By the forces that set off that motion, the phonons' mean energy is 64 meV, and so the Huang–Rhys factor is 20. That makes the band 0.68 eV wide at half its height in the cold, and 0.74 eV at 300 K. The two states' parabolas cross 1.3 eV up, which is the classical barrier to capture without light. Any error in HSE06's gap passes into these energies. Stiff modes rule the phonons' mean energy, so the Huang–Rhys factor is a lower bound. The electron is taken from its band's edge, though by this method it first traps itself in this crystal, by 0.56 eV, which would lower the zero-phonon line by as much. In our tests in GaN, this method's emission peaks were 0.15 to 0.9 eV too low.", "These further numbers aren't settled. By r²SCAN's own states, at +2, +1, 0, −1 and −2, without the trapped one, (0/−1) lies 0.52 eV above the valence-band top.", "By this method a hole also traps itself in the perfect crystal, by 0.58 eV, so no more than the rest of its depth binds it to the defect.", "These numbers aren't settled, and are only for information. With the Fermi level at the valence-band top, the formation energy came out at 2.80 eV or less at a charge of 0. A bound isn't a run's energy, but that of the next charge with a weakly bound carrier added.", "O₂ is taken as no richer than at 1000 K and 1 bar, and all else is at 0 K. With the Fermi level less than 3.55 eV below the conduction-band bottom its energy is below zero, so it would form until it had pushed the Fermi level back. No growth is in equilibrium with so unstable a crystal. Its own atoms' chemical potentials are on average 0.14 eV higher than those that are used, and one element's may be many times that, which would shift the formation energies, but not the levels.", "Only the nearest neighbours are listed, so longer bonds may be left out. HSE06 often makes so wide a gap too narrow, by a few tenths of an eV or, in the widest, by over 2 eV, so levels may lie further from one edge or both than is given, and one just inside the true gap may be missed. The edges' error also passes into the formation energies of charged states, and of those with a shallow or localised carrier."]}, "run_times": {"this_property": ["Our DFT code, r²SCAN single point (15 atoms, 4×4×4 k-mesh): 4 s on 4 vCPUs (AMD EPYC).", "Our DFT code, HSE06 single point with band energies (15 atoms, 3×3×3 k-mesh, bands at 1 k-point): 13 s on 16 vCPUs (AMD EPYC).", "Our DFT code, r²SCAN single point with band energies (15 atoms, 5×5×5 k-mesh, bands at 4 k-points): 6 s on 4 vCPUs (AMD EPYC).", "Our DFT code, r²SCAN DFPT Γ-point phonons, permittivity and Born charges with their ground state (15 atoms, 4×4×4 k-mesh, further k-points of its own for the field's response): 17 s on 16 vCPUs (AMD EPYC).", "pydefect, finite-size charge corrections, 24 runs: 2 to 4 s each on 4 vCPUs (AMD EPYC), summing to 55 s.", "Its runs, timed or not, include those on the perfect crystal, and any on an element, but not those behind its hull of competing phases."]}}